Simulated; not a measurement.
{"formula": "Na5TlO4", "space_group": "Pbca", "property": "orbital make-up of the electronic states", "method": {"name": "r²SCAN, with Löwdin's projections of the states", "program": "our DFT code", "known_error": "In our tests on 61 crystals, our DFT code and VASP agreed within 0.05 eV on a centre and 1 point on a share nine times in ten, but another choice of orbitals often changes a share by 10 to 60% of itself, and typically moves a centre by 0.1 eV, or by 0.3 for an early metal's d and 0.7 for a metal's p."}, "notes": ["Our DFT code projects the states on free atoms' orbitals, made orthogonal by Löwdin's method, and our own script averages over energy, so counts and shares are approximate.", "A shell's centre is the mean energy of the middle 80% of its filled states, over all its element's atoms, and its marks are the means around their 10% and 90% points. Its count includes its share of the bonds, so a formally empty shell has one too.", "What a shell has below the lowest energy that is counted, as in the 2s bands of N, O and F, is left out, so its count can be short.", "Energies are from the valence-band top, and states are counted down to −12 eV, or −17 for Tl 6s. A shell may have gaps between its marks, so its centre is a mean and needn't be a level. Weight in a distant band can pull a mark far out, and the centre too.", "The shares of the highest filled and the lowest empty state are means over any states that are degenerate with them. Those within 0.3 eV can differ, since a flatter band nearby can outweigh that state.", "These states are calculated without spin–orbit coupling, which would split Tl 6p.", "The remaining notes are on the crystal's structure and ground state.", "The gap in r²SCAN is typically 20 to 30% too narrow, by our tests."], "caution": "Some of these results are doubtful; see the notes after them.", "values": {"filled_shells": {"Tl 6s": {"electrons_per_atom": 1.0, "centre_eV": -4.88, "lower_mark_eV": -12.2, "upper_mark_eV": -4.5}, "Tl 6p": {"electrons_per_atom": 0.9, "centre_eV": -1.68, "lower_mark_eV": -2.6, "upper_mark_eV": -1.1}, "O 2p": {"electrons_per_atom": 5.2, "centre_eV": -0.77, "lower_mark_eV": -2.4, "upper_mark_eV": -0.1}}, "shares_within_0.3_eV_of_the_valence_band_top_percent": {"O 2p": 95, "the rest": 5}, "shares_within_0.3_eV_of_the_conduction_band_bottom_percent": {"O 2p": 29, "Tl 6s": 10, "Tl 6p": 2, "the rest": 59}, "shares_of_the_highest_filled_state_percent": {"O 2p": 96, "the rest": 4}, "shares_of_the_lowest_empty_state_percent": {"O 2p": 24, "Tl 6s": 9, "Tl 6p": 1, "the rest": 65}}, "structure": {"cell": {"a": 10.7, "b": 10.757, "c": 10.726}, "sites": [["Na", "8c", 0.1021, 0.1507, 0.1235], ["Na", "8c", 0.1045, 0.6602, 0.8822], ["Na", "8c", 0.1266, 0.6189, 0.1505], ["Na", "8c", 0.1453, 0.1087, 0.3897], ["Na", "8c", 0.1621, 0.6167, 0.6086], ["Tl", "8c", 0.117, 0.1138, 0.8496], ["O", "8c", 0.0005, 0.2442, 0.96], ["O", "8c", 0.0194, 0.5062, 0.7498], ["O", "8c", 0.2393, 0.2453, 0.753], ["O", "8c", 0.2442, 0.0416, 0.9918]], "relaxed_in": "r²SCAN", "starting_structure": "a calculated one from the Materials Project"}, "ground_state": {"method": "r²SCAN", "program": "our DFT code", "energy_above_hull_meV_per_atom": 0, "magnetic_order": "none"}, "notes_on_the_results": {"notes": ["The rest of the states lies in shells that aren't named, such as most elements' outer s, or in no orbital, as between the atoms. At the conduction-band bottom it is so large that the named shells are a poor description. Most metals' empty p shells aren't projected on, so their neighbours' counts and shares take in part of that weight.", "The remaining notes are on the crystal's structure and ground state.", "Learned potentials relaxed some other structures of this formula and put them higher, and DFT didn't calculate them, so one may still be lower."]}, "run_times": {"this_property": ["Our DFT code, r²SCAN single point with density of states (80 atoms, 3×3×3 k-mesh, 6×6×6 k-mesh for the density of states): 11 min on 16 vCPUs (Intel Xeon)."]}}